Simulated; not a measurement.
{"material": "β-Al₀.₂₅Ga₁.₇₅O₃/β-Al₀.₇₅Ga₁.₂₅O₃ on β-Al₀.₅Ga₁.₅O₃(001)", "family": "junctions of β-Ga₂O₃'s alloys", "design": {"substrate": "beta-Al0.5Ga1.5O3", "face": "001", "first": "beta-Al0.25Ga1.75O3", "second": "beta-Al0.75Ga1.25O3"}, "junction": "β-Al₀.₂₅Ga₁.₇₅O₃/β-Al₀.₇₅Ga₁.₂₅O₃ on β-Al₀.₅Ga₁.₅O₃(001)", "structure": "β-gallia", "substrate": "β-Al₀.₅Ga₁.₅O₃", "face": "(001)", "method": {"program": "dft", "version": "0.2.0 for most permittivities and relaxations of superlattices", "settings": "PAW at 520 eV. Each layer is relaxed in r²SCAN as a strained bulk crystal. Its band edges are those of a dielectric-dependent hybrid, which is PBE0 with its share of exact exchange set once to the inverse of the layer's electronic permittivity in r²SCAN. r²SCAN adds the shifts from a finer k-mesh and from spin–orbit coupling. The potentials at the atoms of an r²SCAN superlattice line up the two layers, whose middles are held while the interfaces relax, and the barriers are the mean of its two interfaces'."}, "check_against_measurements": {"summary": "The barrier for electrons was compared with 10 measured junctions of β-(Al,Ga)₂O₃ on β-Ga₂O₃ (Bhuiyan et al., 2020, 2021 and 2023; Wakabayashi et al., 2018), each a valence offset from photoemission plus measured gaps, with up to 52% Al, which was rounded to eighths. Its mean error was 0.07 eV in a value and 0.12 eV in a change between two junctions, but nine of the ten come from one laboratory and are uncertain by 0.15 to 0.2 eV, and four are on (100), which isn't offered here since its calculated value depends by up to 0.2 eV on where the alloy's cell is cut. The barrier for holes, on which the type of alignment rests, failed its check, and the face's effect, alloys with In or more Al, other substrates and the gaps are unchecked.", "properties": {"barrier for electrons": {"bar": "met", "least_change_taken_as_resolved": "0.2 eV"}}, "failed": {"barrier for holes": "an error in a change of 0.133 eV, against a bar of 0.06 and 0.125 for predicting no change"}}, "warnings": "An alloy is one small ordered cell, the interfaces are undoped, and the atoms don't vibrate. Whether a layer could be grown, or would relax its strain, separate or take another structure, is untested.", "definitions": "The barrier for electrons is the second layer's conduction edge less the first's, and that for holes is the first's valence edge less the second's. Of the four methods, the last is the result, and the only one that the check against measurements speaks of. The substrate only sets the lattice in the plane. Strain is positive under tension, against a lattice that in an alloy is interpolated linearly between calculated ones.", "barriers_from_the_first_layer_into_the_second_eV": {"r²SCAN": {"electrons": 0.416, "holes": -0.062}, "HSE06": {"electrons": 0.395, "holes": -0.05}, "dielectric-dependent hybrid": {"electrons": 0.459, "holes": 0.061}, "that hybrid with spin–orbit coupling": {"electrons": 0.459, "holes": 0.061}}, "calculated_alignment": "between straddling and staggered, as one barrier is under 0.1 eV", "layers": [{"material": "β-Al₀.₂₅Ga₁.₇₅O₃", "is_an_ordered_model_of_an_alloy": true, "strains_along_the_cell_vectors_in_the_plane_percent": [-0.46, -0.53], "principal_strains_in_the_plane_percent": [-0.53, -0.46], "strain_along_the_growth_percent": 0.29, "mean_bonds_A": {"Al–O": 1.939, "Ga–O": 1.99, "Ga–O in tetrahedra": 1.841}, "electronic_permittivity_r2scan": 3.66, "share_of_exact_exchange": 0.273, "orbitals_of_the_edges_r2scan": {"valence": {"O 2p": 0.985, "Ga 4p": 0.005, "Ga 3d": 0.007}, "conduction": {"O 2s": 0.315, "O 2p": 0.026, "Al 3s": 0.039, "Ga 4s": 0.605, "Ga 4p": 0.014}}, "gap_eV": {"r²SCAN": 3.248, "HSE06": 4.388, "dielectric-dependent hybrid": 5.348, "that hybrid with spin–orbit coupling": 5.348}, "structure_before_relaxing_A": {"symbols": ["O", "O", "O", "O", "O", "O", "O", "O", "O", "O", "O", "O", "Al", "Ga", "Ga", "Ga", "Ga", "Ga", "Ga", "Ga"], "cell": [[12.142, 0.0, 0.0], [0.0, 3.007, 0.0], [-1.387957, 0.0, 5.633769]], "positions": [[1.850755, 0.0, 0.619715], [7.921755, 1.5035, 0.619715], [5.665727, 0.0, 1.447879], [11.736727, 1.5035, 1.447879], [9.434897, 0.0, 2.461957], [3.363897, 1.5035, 2.461957], [1.319146, 0.0, 3.171812], [7.390146, 1.5035, 3.171812], [5.088316, 0.0, 4.18589], [-0.982684, 1.5035, 4.18589], [8.903288, 0.0, 5.014054], [2.832288, 1.5035, 5.014054], [7.577901, 0.0, 1.769003], [1.506901, 1.5035, 1.769003], [3.176141, 0.0, 3.864765], [9.247141, 1.5035, 3.864765], [10.764689, 0.0, 1.154923], [4.693689, 1.5035, 1.154923], [-0.010646, 0.0, 4.478846], [6.060354, 1.5035, 4.478846]]}, "structure_after_relaxing_A": {"symbols": ["O", "O", "O", "O", "O", "O", "O", "O", "O", "O", "O", "O", "Al", "Ga", "Ga", "Ga", "Ga", "Ga", "Ga", "Ga"], "cell": [[12.142, 0.0, 0.0], [0.0, 3.007, 0.0], [-1.389609, 0.0, 5.633066]], "positions": [[1.850468, 0.0, 0.609795], [7.8929, 1.5035, 0.672498], [5.734308, 0.0, 1.456899], [11.725418, 1.5035, 1.431491], [9.377347, 0.0, 2.426821], [3.383186, 1.5035, 2.464568], [1.324409, 0.0, 3.170387], [7.374218, 1.5035, 3.127803], [5.108573, -0.0, 4.207486], [-1.008812, 1.5035, 4.176736], [8.854899, -0.0, 4.999444], [2.842406, 1.5035, 5.035366], [7.559316, -0.0, 1.782311], [1.494751, 1.5035, 1.771925], [3.214199, 0.0, 3.870978], [9.238847, 1.5035, 3.833593], [10.72154, -0.0, 1.136349], [4.725484, 1.5035, 1.168857], [-0.001879, 0.0, 4.474702], [6.112327, 1.5035, 4.51265]]}}, {"material": "β-Al₀.₇₅Ga₁.₂₅O₃", "is_an_ordered_model_of_an_alloy": true, "strains_along_the_cell_vectors_in_the_plane_percent": [0.46, 0.53], "principal_strains_in_the_plane_percent": [0.46, 0.53], "strain_along_the_growth_percent": -0.39, "mean_bonds_A": {"Al–O": 1.941, "Ga–O": 1.992, "Ga–O in tetrahedra": 1.846}, "electronic_permittivity_r2scan": 3.45, "share_of_exact_exchange": 0.289, "orbitals_of_the_edges_r2scan": {"valence": {"O 2p": 0.98, "Ga 4p": 0.008}, "conduction": {"O 2s": 0.308, "O 2p": 0.051, "Al 3s": 0.133, "Ga 4s": 0.497, "Ga 4p": 0.009}}, "gap_eV": {"r²SCAN": 3.602, "HSE06": 4.733, "dielectric-dependent hybrid": 5.868, "that hybrid with spin–orbit coupling": 5.868}, "structure_before_relaxing_A": {"symbols": ["O", "O", "O", "O", "O", "O", "O", "O", "O", "O", "O", "O", "Al", "Al", "Al", "Ga", "Ga", "Ga", "Ga", "Ga"], "cell": [[12.142, 0.0, 0.0], [0.0, 3.007, 0.0], [-1.374317, 0.0, 5.553356]], "positions": [[1.852255, 0.0, 0.610869], [7.923255, 1.5035, 0.610869], [5.669233, 0.0, 1.427213], [11.740233, 1.5035, 1.427213], [9.440858, 0.0, 2.426817], [3.369858, 1.5035, 2.426817], [1.326826, 0.0, 3.12654], [7.397826, 1.5035, 3.12654], [5.098451, 0.0, 4.126144], [-0.972549, 1.5035, 4.126144], [8.915428, 0.0, 4.942487], [2.844428, 1.5035, 4.942487], [7.582185, 0.0, 1.743754], [1.511185, 1.5035, 1.743754], [3.185499, 0.0, 3.809603], [9.256499, 1.5035, 3.809603], [10.767485, 0.0, 1.138438], [4.696485, 1.5035, 1.138438], [0.000198, 0.0, 4.414918], [6.071198, 1.5035, 4.414918]]}, "structure_after_relaxing_A": {"symbols": ["O", "O", "O", "O", "O", "O", "O", "O", "O", "O", "O", "O", "Al", "Al", "Al", "Ga", "Ga", "Ga", "Ga", "Ga"], "cell": [[12.142, 0.0, 0.0], [0.0, 3.007, 0.0], [-1.412011, 0.0, 5.548099]], "positions": [[1.831925, 0.0, 0.666479], [7.848498, 1.5035, 0.6295], [5.698442, 0.0, 1.426345], [11.814676, 1.5035, 1.457883], [9.376279, 0.0, 2.38338], [3.325556, 1.5035, 2.425727], [1.358662, 0.0, 3.124], [7.354118, 1.5035, 3.086882], [4.99525, 0.0, 4.095665], [-0.993959, 1.5035, 4.121655], [8.884372, 0.0, 4.957716], [2.838871, 1.5035, 4.893411], [7.539575, 0.0, 1.734055], [1.515917, 1.5035, 1.772174], [3.167516, 0.0, 3.784011], [9.234691, 1.5035, 3.797207], [10.79502, 0.0, 1.169947], [4.683179, 1.5035, 1.129076], [0.017679, 0.0, 4.430088], [6.013619, 1.5035, 4.395783]]}}], "superlattice": {"thicknesses_A": {"β-Al₀.₂₅Ga₁.₇₅O₃": 14.1, "β-Al₀.₇₅Ga₁.₂₅O₃": 13.9}, "atoms_held": [1, 4, 7, 10, 13, 16, 19, 21, 23, 25, 26, 28, 31, 34, 37, 39, 41, 44, 46, 48, 51, 53, 54, 56, 58, 60, 63, 66, 69, 72, 75, 78, 80, 82, 85, 88, 91, 93, 95, 98], "structure_before_relaxing_A": {"symbols": ["O", "O", "O", "O", "O", "O", "O", "O", "O", "O", "O", "O", "O", "O", "O", "O", "O", "O", "O", "O", "O", "O", "O", "O", "O", "O", "O", "O", "O", "O", "Al", "Al", "Al", "Ga", "Ga", "Ga", "Ga", "Ga", "Ga", "Ga", "Ga", "Ga", "Ga", "Ga", "Ga", "Ga", "Ga", "Ga", "Ga", "Ga", "O", "O", "O", "O", "O", "O", "O", "O", "O", "O", "O", "O", "O", "O", "O", "O", "O", "O", "O", "O", "O", "O", "O", "O", "O", "O", "O", "O", "O", "O", "Al", "Al", "Al", "Al", "Al", "Al", "Al", "Ga", "Ga", "Ga", "Ga", "Ga", "Ga", "Ga", "Ga", "Ga", "Ga", "Ga", "Ga", "Ga"], "cell": [[12.142, 0.0, 0.0], [0.0, 3.007, 0.0], [5.13795, 0.0, 27.952912]], "positions": [[1.850468, 0.0, 0.609795], [12.602859, 0.0, 6.242861], [11.21325, 0.0, 11.875927], [7.8929, 1.5035, 0.672498], [6.503291, 1.5035, 6.305564], [5.113682, 1.5035, 11.93863], [5.734308, 0.0, 1.456899], [4.344699, 0.0, 7.089965], [2.95509, 0.0, 12.723031], [11.725418, 1.5035, 1.431491], [10.335809, 1.5035, 7.064557], [8.9462, 1.5035, 12.697623], [9.377347, 0.0, 2.426821], [7.987738, 0.0, 8.059887], [6.598129, 0.0, 13.692953], [3.383186, 1.5035, 2.464568], [1.993577, 1.5035, 8.097634], [12.745968, 1.5035, 13.7307], [1.324409, 0.0, 3.170387], [12.0768, 0.0, 8.803453], [7.374218, 1.5035, 3.127803], [5.984609, 1.5035, 8.760869], [5.108573, 0.0, 4.207486], [3.718964, 0.0, 9.840552], [11.133188, 1.5035, 4.176736], [9.743579, 1.5035, 9.809802], [8.854899, 0.0, 4.999444], [7.46529, 0.0, 10.63251], [2.842406, 1.5035, 5.035366], [13.594797, 1.5035, 10.668432], [7.559316, 0.0, 1.782311], [6.169707, 0.0, 7.415377], [4.780098, 0.0, 13.048443], [1.494751, 1.5035, 1.771925], [12.247142, 1.5035, 7.404991], [10.857533, 1.5035, 13.038057], [3.214199, 0.0, 3.870978], [1.82459, 0.0, 9.504044], [9.238847, 1.5035, 3.833593], [7.849238, 1.5035, 9.466659], [10.72154, 0.0, 1.136349], [9.331931, 0.0, 6.769415], [7.942322, 0.0, 12.402481], [4.725484, 1.5035, 1.168857], [3.335875, 1.5035, 6.801923], [14.088266, 1.5035, 12.434989], [12.140121, 0.0, 4.474702], [10.750512, 0.0, 10.107768], [6.112327, 1.5035, 4.51265], [4.722718, 1.5035, 10.145716], [9.793897, 0.0, 17.523194], [8.381886, 0.0, 23.071293], [3.66847, 1.5035, 17.486215], [14.398459, 1.5035, 23.034314], [13.660414, 0.0, 18.28306], [12.248403, 0.0, 23.831159], [7.634648, 1.5035, 18.314598], [6.222637, 1.5035, 23.862697], [5.196251, 0.0, 19.240095], [15.92624, 0.0, 24.788194], [11.287528, 1.5035, 19.282442], [9.875517, 1.5035, 24.830541], [10.732645, 0.0, 14.432616], [9.320634, 0.0, 19.980715], [7.908623, 0.0, 25.528814], [4.586101, 1.5035, 14.395498], [15.31609, 1.5035, 19.943597], [13.904079, 1.5035, 25.491696], [14.369233, 0.0, 15.404281], [12.957222, 0.0, 20.95238], [11.545211, 0.0, 26.500479], [8.380024, 1.5035, 15.430271], [6.968013, 1.5035, 20.97837], [5.556002, 1.5035, 26.526469], [6.116355, 0.0, 16.266332], [4.704344, 0.0, 21.814431], [15.434333, 0.0, 27.36253], [12.212854, 1.5035, 16.202027], [10.800843, 1.5035, 21.750126], [9.388832, 1.5035, 27.298225], [15.501547, 0.0, 18.59077], [14.089536, 0.0, 24.138869], [9.477889, 1.5035, 18.628889], [8.065878, 1.5035, 24.176988], [12.541499, 0.0, 15.092627], [11.129488, 0.0, 20.640726], [9.717477, 0.0, 26.188825], [6.466674, 1.5035, 15.105823], [5.054663, 1.5035, 20.653922], [15.784652, 1.5035, 26.202021], [6.614992, 0.0, 18.026662], [5.202981, 0.0, 23.574761], [12.645151, 1.5035, 17.985791], [11.23314, 1.5035, 23.53389], [9.391662, 0.0, 15.738704], [7.979651, 0.0, 21.286803], [6.56764, 0.0, 26.834902], [3.245602, 1.5035, 15.704399], [13.975591, 1.5035, 21.252498], [12.56358, 1.5035, 26.800597]]}, "structure_after_relaxing_A": {"symbols": ["O", "O", "O", "O", "O", "O", "O", "O", "O", "O", "O", "O", "O", "O", "O", "O", "O", "O", "O", "O", "O", "O", "O", "O", "O", "O", "O", "O", "O", "O", "Al", "Al", "Al", "Ga", "Ga", "Ga", "Ga", "Ga", "Ga", "Ga", "Ga", "Ga", "Ga", "Ga", "Ga", "Ga", "Ga", "Ga", "Ga", "Ga", "O", "O", "O", "O", "O", "O", "O", "O", "O", "O", "O", "O", "O", "O", "O", "O", "O", "O", "O", "O", "O", "O", "O", "O", "O", "O", "O", "O", "O", "O", "Al", "Al", "Al", "Al", "Al", "Al", "Al", "Ga", "Ga", "Ga", "Ga", "Ga", "Ga", "Ga", "Ga", "Ga", "Ga", "Ga", "Ga", "Ga"], "cell": [[12.142, 0.0, 0.0], [0.0, 3.007, 0.0], [5.13795, 0.0, 27.952912]], "positions": [[1.878761, 0.0, 0.623152], [12.602859, 0.0, 6.242861], [11.216515, 0.0, 11.877087], [7.862096, 1.5035, 0.657692], [6.503291, 1.5035, 6.305564], [5.11334, 1.5035, 11.934637], [5.717407, -0.0, 1.453766], [4.344699, 0.0, 7.089965], [2.949243, 0.0, 12.71132], [11.740017, 1.5035, 1.449142], [10.335809, 1.5035, 7.064557], [8.953197, 1.5035, 12.698066], [9.368541, 0.0, 2.422407], [7.987738, 0.0, 8.059887], [6.592582, 0.0, 13.687905], [3.389795, 1.5035, 2.46459], [1.993577, 1.5035, 8.097634], [12.743381, 1.5035, 13.748725], [1.329109, -0.0, 3.176924], [12.0768, 0.0, 8.803453], [7.370003, 1.5035, 3.123426], [5.984609, 1.5035, 8.760869], [5.11035, -0.0, 4.212364], [3.718964, 0.0, 9.840552], [11.130133, 1.5035, 4.17593], [9.743579, 1.5035, 9.809802], [8.854899, 0.0, 4.999444], [7.468583, -0.0, 10.634241], [2.842406, 1.5035, 5.035366], [13.58981, 1.5035, 10.667473], [7.54317, 0.0, 1.773861], [6.169707, 0.0, 7.415377], [4.775888, 0.0, 13.039949], [1.506765, 1.5035, 1.783396], [12.247142, 1.5035, 7.404991], [10.862698, 1.5035, 13.039028], [3.220804, 0.0, 3.871597], [1.82459, 0.0, 9.504044], [9.232401, 1.5035, 3.832358], [7.849238, 1.5035, 9.466659], [10.735327, -0.0, 1.161135], [9.331931, 0.0, 6.769415], [7.94482, -0.0, 12.404616], [4.712228, 1.5035, 1.141654], [3.335875, 1.5035, 6.801923], [14.074098, 1.5035, 12.436877], [12.140121, 0.0, 4.474702], [10.751067, 0.0, 10.10776], [6.112327, 1.5035, 4.51265], [4.721407, 1.5035, 10.143153], [9.789377, -0.0, 17.522002], [8.381886, 0.0, 23.071293], [3.672221, 1.5035, 17.488747], [14.398459, 1.5035, 23.034314], [13.660414, 0.0, 18.28306], [12.245996, 0.0, 23.829619], [7.634648, 1.5035, 18.314598], [6.224354, 1.5035, 23.868522], [5.196251, 0.0, 19.240095], [15.9236, 0.0, 24.784756], [11.287528, 1.5035, 19.282442], [9.880723, 1.5035, 24.836242], [10.732467, -0.0, 14.45119], [9.320634, 0.0, 19.980715], [7.915458, 0.0, 25.529039], [4.581581, 1.5035, 14.389677], [15.31609, 1.5035, 19.943597], [13.896689, 1.5035, 25.488336], [14.3796, 0.0, 15.407548], [12.957222, 0.0, 20.95238], [11.560072, -0.0, 26.515127], [8.376001, 1.5035, 15.415921], [6.968013, 1.5035, 20.97837], [5.540363, 1.5035, 26.526519], [6.117632, 0.0, 16.262072], [4.704344, 0.0, 21.814431], [15.400181, -0.0, 27.348277], [12.219018, 1.5035, 16.203197], [10.800843, 1.5035, 21.750126], [9.413286, 1.5035, 27.309826], [15.501547, 0.0, 18.59077], [14.083894, -0.0, 24.138156], [9.477889, 1.5035, 18.628889], [8.072788, 1.5035, 24.177939], [12.552269, 0.0, 15.094431], [11.129488, 0.0, 20.640726], [9.730504, -0.0, 26.200694], [6.464556, 1.5035, 15.097528], [5.054663, 1.5035, 20.653922], [15.770859, 1.5035, 26.194505], [6.613769, 0.0, 18.024173], [5.202981, 0.0, 23.574761], [12.645899, 1.5035, 17.986023], [11.23314, 1.5035, 23.53389], [9.378989, -0.0, 15.739322], [7.979651, 0.0, 21.286803], [6.556727, 0.0, 26.808724], [3.251483, 1.5035, 15.706876], [13.975591, 1.5035, 21.252498], [12.577249, 1.5035, 26.823921]]}}, "run_times": ["r²SCAN relaxation of a strained layer in the DFT code, 2 runs (20 atoms): 29 to 52 s each on 16 vCPUs (AMD EPYC, Intel Xeon).", "r²SCAN bands and permittivity of a strained layer in the DFT code, 2 runs (20 atoms): 65 to 159 s each on 16 vCPUs (AMD EPYC, Intel Xeon).", "r²SCAN, HSE06, dielectric-dependent hybrid and spin–orbit levels of a strained layer in the DFT code, 2 runs (20 atoms): 119 to 143 s each on 16 vCPUs (Intel Xeon).", "r²SCAN relaxation of the superlattice (100 atoms): 75 s on 16 vCPUs (AMD EPYC)."]}